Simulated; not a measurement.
{"formula": "Y3AlN2", "space_group": "P6_3/mmc", "property": "plasma frequency and Fermi velocity", "method": {"name": "r²SCAN", "program": "The DFT code and BoltzTraP2 26.3.1", "known_error": "In our tests on 28 metals, its plasma frequencies missed the measured ones by 13% in the median and were mostly too high, most of all in the magnets Fe and FeSn, at 1.7 and 2.6 times the measured."}, "notes": ["BoltzTraP2 interpolated the bands from 1260 irreducible k-points. The sums over the Fermi surface are at 300 K, without spin–orbit coupling. The plasma frequency is Drude's, unscreened. All electrons are taken to have one mean free path λ, which isn't calculated. Correlations that make electrons heavier are left out."], "structure": {"cell": {"a": 3.482, "c": 21.04}, "sites": [["Y", "2a", 0, 0, 0], ["Y", "4f", "1/3", "2/3", 0.1304], ["Al", "2b", 0, 0, 0.25], ["N", "4f", "1/3", "2/3", 0.5689]], "relaxed_in": "r²SCAN", "starting_structure": "a calculated one from the Open Quantum Materials Database"}, "values": {"plasma_frequency_eV": 3.65, "rms_fermi_velocity_1e5_m_per_s": 5.16, "resistivity_times_mean_free_path_1e-16_ohm_m2": 19.6, "lowest_plasma_frequency_eV": 1.2, "highest_plasma_frequency_eV": 4.4, "resistivity_times_mean_free_path_along_best_axis_1e-16_ohm_m2": 13.8, "resistivity_times_mean_free_path_along_worst_axis_1e-16_ohm_m2": 133}, "ground_state": {"method": "r²SCAN", "program": "dft", "energy_above_hull_meV_per_atom": 121, "magnetic_order": "none"}, "notes_on_the_results": {"notes": ["The plasma frequency is 4.40 eV in the ab plane and 1.20 along c, with a root mean square of 3.65. On their own k-mesh, these sums have 0.35 states per eV and atom at the Fermi level.", "The resistivity times λ is 13.8 × 10⁻¹⁶ Ω m² in the ab plane and 133 along c, with a harmonic mean of 19.6."]}, "run_times": {"this_property": ["r²SCAN single point with band energies (12 atoms, 242 k-points, bands at 42 k-points): 16 s on 4 vCPUs (AMD EPYC).", "r²SCAN single point with band energies, 8 runs (12 atoms, 242 k-points): from 9 s (bands at 120 k-points) to 27 s (bands at 1,260 k-points) on 16 vCPUs (AMD EPYC), summing to 2.2 min.", "BoltzTraP2, band interpolation and Boltzmann transport, 5 runs (12 atoms, 4 bands): from 5 s (42 irreducible k-points) to 13 s (1,260 irreducible k-points) on 4 vCPUs, summing to 34 s.", "Together these used 38 vCPU-minutes."]}}